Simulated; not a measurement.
{"material": "amorphous Al₀.₇La₀.₃O₁.₅ on InGaAs₂", "family": "amorphous insulators on silicon, germanium and other cubic channels", "design": {"channel": "InGaAs2", "host": "Al", "guest": "La", "share": 0.3, "nitrogen": 0}, "what": "one periodic stack of amorphous Al₀.₇La₀.₃O₁.₅ and InGaAs₂(001), with two interfaces", "formula": "Al42Ga24In24La18As40O102", "method": "A stack is periodic, with two abrupt interfaces on InGaAs₂(001), and has no native oxide, interlayer, hydrogen or fixed charge. Both of the channel's faces end in Ga and In. The insulator has just enough extra anions to take the electrons of the faces' cut bonds. The channel is an unstrained, ordered cell of eight atoms, and not a random alloy. The insulator was melted and quenched between the faces by the learned potential PET-MAD, with every mass set to 25 u, under restraints that keep the channel whole, its back bonds free of anions, the anions apart and the film unpolarised. Then r²SCAN relaxed it for up to about eight steps at one k-point, with the channel's inner planes held, and lined up the two sides by the potentials at their atoms. The insulator's edges are medians over 6 cells of the glass alone, which PET-MAD quenched and r²SCAN relaxed. They are from PBE0 with 1/ε∞ of exact exchange, in one snapshot of PET-MAD's zero-point and 300 K vibrations. The channel's edges are HSE06's at r²SCAN's lattice, with the valence edge raised as spin–orbit coupling raises r²SCAN's. The code is our DFT code, but for the channel's lattice and spin–orbit shift and the glass's ε∞, which are VASP's.", "check_against_measurements": {"summary": "This method failed its check, against internal photoemission from one group on 12 channels and photoemission from seven groups on silicon. Between channels, a change in the insulator's conduction edge over the channel's valence edge was 0.68 eV off (root mean square), where 0.5 was allowed and predicting no change gives 0.70. A change of insulator was 0.69 eV off for electrons, against 0.64, and 0.87 for holes, against 0.92. Without silica, both were about twice as far off as predicting no change. Against internal photoemission, the conduction edges of insulators other than silica lay 0.5 eV too low on silicon, on average, and 0.5 eV too high on germanium. Barriers for holes were 0.7 eV too high on average, and Al₂O₃'s and HfO₂'s on silicon 0.9 to 2.3 eV too high. Nine of the alloy channels weren't compared, SiGe among them. The channel's gap, which the barrier for electrons subtracts, is unchecked, as are the density, the permittivity and the bonds.", "properties": {}}, "caveats": ["The potential feels no long-range field, and it sets where the ions near the interface end up, and so the interface's dipole. Melting eight pairs again in r²SCAN moved their mean barriers by up to 0.7 eV, and the standard errors leave that out.", "A stack has a gap if r²SCAN gives it over 0.3 eV at its one k-point. The others are averaged in, and the mean is unsound if they are the majority.", "By our own rule, a cell is partly crystallised if its cations' strongest Bragg peak is over half a perfect crystal's. Glassy ones have 0.15 to 0.4 of it, and some lie between.", "The hybrid's gaps of these glasses can miss those of real films by about 2 eV either way. Silica's is 9.9 eV against a measured 8.9 (Afanas'ev and Stesmans, 2000)."], "against_photoemission": "This very pair wasn't compared. In the check's Al₂O₃ on InGaAs₂, the insulator's conduction edge over the channel's valence edge is 0.27 eV below one group's measured value, and the barrier for holes is 1.33 eV above what follows from that group's gap of the insulator. This design may miss by another amount.", "this_stack": {"electron_barrier_ev": 3.158, "hole_barrier_ev": 2.807, "r2scan_gap_at_one_k_point_ev": 1.458}, "mean_of_all_stacks": {"electron_barrier_ev": 3.164, "hole_barrier_ev": 2.801, "percent_with_a_gap": 100.0}, "partly_crystallised": false, "strongest_bragg_peak_of_the_cations": 0.179, "mean_atom_of_the_channel_faces": {"bonds_to_insulator_anions": 2.188, "bonds_to_insulator_cations": 0.188, "bonds_along_the_face": 0.0, "share_with_under_four_bonds": 0.0}, "largest_force_left_ev_angstrom": 0.07, "quench_ps": 14.4, "structure_from_learned_potential": {"lattice_angstrom": [[11.782, 0.0, 0.0], [0.0, 11.782, 0.0], [0.0, 0.0, 32.021]], "sites_fractional": [["Ga", 0.0458, 0.0097, 0.4548], ["In", 0.237, 0.2614, 0.4643], ["Ga", 0.0191, 0.5189, 0.4757], ["In", 0.2473, 0.7211, 0.4633], ["Ga", 0.5416, 0.0308, 0.4595], ["In", 0.7715, 0.2183, 0.4553], ["Ga", 0.5526, 0.4914, 0.461], ["In", 0.7539, 0.7433, 0.4547], ["As", 0.11, 0.3878, 0.4169], ["As", 0.3934, 0.1418, 0.4197], ["As", 0.1416, 0.8667, 0.4133], ["As", 0.4058, 0.6159, 0.4199], ["As", 0.6462, 0.3669, 0.4118], ["As", 0.9124, 0.1161, 0.4086], ["As", 0.6191, 0.8784, 0.4125], ["As", 0.906, 0.6296, 0.4158], ["Ga", 0.0088, 0.2604, 0.3668], ["In", 0.2643, 0.0118, 0.3693], ["Ga", 0.0063, 0.7565, 0.3676], ["In", 0.2554, 0.5021, 0.3703], ["Ga", 0.506, 0.2566, 0.3689], ["In", 0.756, 0.0017, 0.3667], ["Ga", 0.501, 0.7515, 0.3684], ["In", 0.7645, 0.5119, 0.368], ["As", 0.1151, 0.125, 0.3219], ["As", 0.385, 0.375, 0.3219], ["As", 0.1151, 0.625, 0.3219], ["As", 0.385, 0.875, 0.3219], ["As", 0.6151, 0.125, 0.3219], ["As", 0.885, 0.375, 0.3219], ["As", 0.6151, 0.625, 0.3219], ["As", 0.885, 0.875, 0.3219], ["Ga", 0.0, 0.0, 0.2759], ["In", 0.25, 0.25, 0.2759], ["Ga", 0.0, 0.5, 0.2759], ["In", 0.25, 0.75, 0.2759], ["Ga", 0.5, 0.0, 0.2759], ["In", 0.75, 0.25, 0.2759], ["Ga", 0.5, 0.5, 0.2759], ["In", 0.75, 0.75, 0.2759], ["As", 0.1151, 0.375, 0.23], ["As", 0.385, 0.125, 0.23], ["As", 0.1151, 0.875, 0.23], ["As", 0.385, 0.625, 0.23], ["As", 0.6151, 0.375, 0.23], ["As", 0.885, 0.125, 0.23], ["As", 0.6151, 0.875, 0.23], ["As", 0.885, 0.625, 0.23], ["Ga", 0.0, 0.25, 0.184], ["In", 0.25, 0.0, 0.184], ["Ga", 0.0, 0.75, 0.184], ["In", 0.25, 0.5, 0.184], ["Ga", 0.5, 0.25, 0.184], ["In", 0.75, 0.0, 0.184], ["Ga", 0.5, 0.75, 0.184], ["In", 0.75, 0.5, 0.184], ["As", 0.1151, 0.125, 0.138], ["As", 0.385, 0.375, 0.138], ["As", 0.1151, 0.625, 0.138], ["As", 0.385, 0.875, 0.138], ["As", 0.6151, 0.125, 0.138], ["As", 0.885, 0.375, 0.138], ["As", 0.6151, 0.625, 0.138], ["As", 0.885, 0.875, 0.138], ["Ga", 0.0007, 0.0029, 0.0925], ["In", 0.2422, 0.2572, 0.0931], ["Ga", 0.0013, 0.4953, 0.0934], ["In", 0.2501, 0.7546, 0.0911], ["Ga", 0.506, 0.9997, 0.0922], ["In", 0.7446, 0.25, 0.0902], ["Ga", 0.5003, 0.5046, 0.0913], ["In", 0.7479, 0.751, 0.094], ["As", 0.1093, 0.3762, 0.0431], ["As", 0.385, 0.1347, 0.0519], ["As", 0.1189, 0.8871, 0.0456], ["As", 0.4005, 0.6472, 0.0426], ["As", 0.6012, 0.3747, 0.0428], ["As", 0.8734, 0.1095, 0.0449], ["As", 0.6391, 0.8882, 0.0461], ["As", 0.8847, 0.6225, 0.0519], ["Ga", 0.9607, 0.2513, 0.0028], ["In", 0.2629, 0.0131, 0.0028], ["Ga", 0.0036, 0.7454, 0.0092], ["In", 0.2571, 0.5192, 0.0062], ["Ga", 0.4568, 0.2679, 0.9997], ["In", 0.7873, 0.9676, 0.9864], ["Ga", 0.5011, 0.8046, 0.0002], ["In", 0.7532, 0.4968, 0.0073], ["Al", 0.7431, 0.5398, 0.5274], ["O", 0.6383, 0.5061, 0.6582], ["Al", 0.4538, 0.8633, 0.636], ["La", 0.5138, 0.3954, 0.7055], ["O", 0.2703, 0.436, 0.8208], ["Al", 0.9694, 0.0856, 0.9134], ["La", 0.9986, 0.1046, 0.5473], ["O", 0.4706, 0.2573, 0.778], ["La", 0.6729, 0.6699, 0.7091], ["Al", 0.0593, 0.2726, 0.6138], ["O", 0.4853, 0.1975, 0.9493], ["Al", 0.8992, 0.3679, 0.5327], ["Al", 0.521, 0.9905, 0.9497], ["O", 0.477, 0.9483, 0.5007], ["Al", 0.8905, 0.507, 0.7461], ["O", 0.3569, 0.0995, 0.7263], ["O", 0.9223, 0.3459, 0.8188], ["O", 0.2469, 0.0898, 0.9439], ["O", 0.3389, 0.2349, 0.65], ["O", 0.9412, 0.7492, 0.5523], ["Al", 0.5706, 0.0659, 0.6908], ["O", 0.6491, 0.0598, 0.9602], ["O", 0.2774, 0.9523, 0.7855], ["O", 0.0764, 0.0128, 0.796], ["La", 0.1426, 0.7167, 0.5635], ["O", 0.1858, 0.2844, 0.5825], ["Al", 0.8139, 0.9515, 0.7016], ["O", 0.1918, 0.5225, 0.5806], ["Al", 0.9677, 0.2944, 0.8664], ["Al", 0.6862, 0.0249, 0.7756], ["O", 0.4427, 0.5874, 0.5474], ["O", 0.1486, 0.9427, 0.5668], ["O", 0.9387, 0.9686, 0.6714], ["O", 0.9717, 0.3827, 0.7393], ["La", 0.8103, 0.4367, 0.628], ["O", 0.9003, 0.8177, 0.9749], ["O", 0.2981, 0.793, 0.5195], ["O", 0.7023, 0.2283, 0.6073], ["O", 0.9407, 0.5781, 0.6162], ["O", 0.5022, 0.8259, 0.8552], ["La", 0.3175, 0.7172, 0.7066], ["Al", 0.5917, 0.7693, 0.8975], ["La", 0.2534, 0.4397, 0.6459], ["Al", 0.9719, 0.2914, 0.697], ["O", 0.9974, 0.6069, 0.7635], ["O", 0.0218, 0.1606, 0.7162], ["La", 0.9281, 0.8182, 0.9026], ["O", 0.3311, 0.2941, 0.8882], ["La", 0.6837, 0.2256, 0.9156], ["Al", 0.1418, 0.8778, 0.7783], ["O", 0.8029, 0.8109, 0.7167], ["Al", 0.7562, 0.7879, 0.8246], ["Al", 0.2152, 0.7455, 0.8637], ["Al", 0.4194, 0.9849, 0.7615], ["O", 0.3181, 0.6419, 0.8574], ["Al", 0.6341, 0.5401, 0.8033], ["O", 0.2333, 0.2154, 0.7947], ["O", 0.8531, 0.0044, 0.9271], ["O", 0.4021, 0.5444, 0.6686], ["O", 0.4161, 0.9344, 0.9854], ["La", 0.6059, 0.2439, 0.5475], ["O", 0.9337, 0.1506, 0.8655], ["O", 0.5865, 0.523, 0.7499], ["O", 0.5946, 0.2126, 0.6861], ["O", 0.7436, 0.8262, 0.511], ["O", 0.5125, 0.7585, 0.6704], ["O", 0.5664, 0.8407, 0.9449], ["Al", 0.8595, 0.6822, 0.592], ["Al", 0.3408, 0.233, 0.7532], ["Al", 0.1244, 0.5967, 0.9357], ["O", 0.4145, 0.1729, 0.5502], ["Al", 0.1701, 0.4084, 0.5468], ["La", 0.3089, 0.0071, 0.5322], ["O", 0.8578, 0.3587, 0.9825], ["O", 0.1258, 0.7667, 0.8181], ["O", 0.6408, 0.1297, 0.4845], ["O", 0.0503, 0.3929, 0.515], ["O", 0.9551, 0.9578, 0.4977], ["Al", 0.8517, 0.475, 0.8343], ["O", 0.4529, 0.024, 0.9019], ["O", 0.0409, 0.4725, 0.9365], ["O", 0.1901, 0.0151, 0.6715], ["O", 0.4605, 0.0004, 0.6624], ["Al", 0.3393, 0.2267, 0.5939], ["O", 0.8153, 0.0311, 0.7488], ["O", 0.306, 0.8308, 0.6342], ["Al", 0.3572, 0.5592, 0.8135], ["O", 0.1144, 0.6527, 0.9866], ["O", 0.0677, 0.9762, 0.9034], ["La", 0.1643, 0.4727, 0.7535], ["O", 0.121, 0.6266, 0.4938], ["O", 0.7319, 0.7845, 0.8791], ["La", 0.426, 0.4881, 0.8998], ["Al", 0.7242, 0.1874, 0.658], ["Al", 0.4074, 0.4435, 0.5386], ["O", 0.9002, 0.7945, 0.8206], ["O", 0.7474, 0.4039, 0.5509], ["O", 0.8783, 0.5077, 0.5047], ["O", 0.5198, 0.3989, 0.5058], ["O", 0.256, 0.5253, 0.9383], ["O", 0.7936, 0.5498, 0.9434], ["Al", 0.9352, 0.8944, 0.6213], ["O", 0.571, 0.6273, 0.9112], ["Al", 0.9946, 0.6812, 0.8117], ["O", 0.3063, 0.354, 0.7245], ["Al", 0.5422, 0.174, 0.8143], ["Al", 0.2098, 0.0711, 0.809], ["O", 0.4077, 0.3743, 0.5881], ["La", 0.928, 0.1568, 0.785], ["O", 0.9491, 0.3186, 0.5825], ["Al", 0.8736, 0.8708, 0.5315], ["O", 0.6737, 0.9011, 0.8045], ["Al", 0.4077, 0.9481, 0.8572], ["O", 0.5359, 0.2136, 0.867], ["O", 0.8457, 0.5629, 0.6989], ["O", 0.8649, 0.235, 0.5097], ["Al", 0.199, 0.9355, 0.6208], ["Al", 0.3266, 0.0889, 0.665], ["O", 0.4959, 0.5224, 0.8284], ["Al", 0.5501, 0.8106, 0.8023], ["O", 0.1451, 0.1081, 0.488], ["O", 0.7131, 0.5079, 0.8544], ["O", 0.301, 0.0586, 0.607], ["O", 0.31, 0.6066, 0.7656], ["O", 0.2668, 0.0863, 0.8597], ["O", 0.65, 0.6955, 0.8011], ["O", 0.7866, 0.5079, 0.7846], ["O", 0.0657, 0.3481, 0.6601], ["O", 0.0104, 0.195, 0.9502], ["O", 0.8434, 0.7822, 0.6321], ["O", 0.9508, 0.5798, 0.8483], ["Al", 0.2115, 0.0022, 0.9009], ["O", 0.1668, 0.5825, 0.692], ["O", 0.7302, 0.6227, 0.5733], ["Al", 0.6807, 0.5256, 0.9074], ["O", 0.8358, 0.2717, 0.6771], ["O", 0.6876, 0.1476, 0.8055], ["O", 0.0351, 0.1302, 0.6242], ["O", 0.8607, 0.3631, 0.8954], ["O", 0.6086, 0.403, 0.9243], ["O", 0.4545, 0.834, 0.7627], ["O", 0.7127, 0.0357, 0.6723], ["O", 0.1115, 0.7109, 0.9015], ["O", 0.8861, 0.9636, 0.5761], ["O", 0.6536, 0.5984, 0.487], ["Al", 0.4196, 0.1748, 0.8999], ["Al", 0.8993, 0.4426, 0.9385], ["La", 0.522, 0.6096, 0.6146], ["O", 0.5112, 0.8174, 0.5884], ["La", 0.1835, 0.3072, 0.9418], ["La", 0.5197, 0.7677, 0.5221], ["O", 0.0738, 0.8348, 0.6286], ["O", 0.1149, 0.3004, 0.871], ["O", 0.2839, 0.3887, 0.5117], ["O", 0.4622, 0.0355, 0.8143], ["Al", 0.0519, 0.0684, 0.6745], ["O", 0.5663, 0.0209, 0.7425], ["Al", 0.242, 0.3043, 0.8423], ["O", 0.1316, 0.8113, 0.7308], ["O", 0.2801, 0.8784, 0.8784], ["O", 0.3445, 0.3647, 0.9836], ["La", 0.9946, 0.7066, 0.6872]]}, "structure_after_r2scan": {"lattice_angstrom": [[11.782, 0.0, 0.0], [0.0, 11.782, 0.0], [0.0, 0.0, 32.021]], "sites_fractional": [["Ga", 0.0331, 0.0038, 0.4539], ["In", 0.2256, 0.2518, 0.4641], ["Ga", 0.0022, 0.5119, 0.4754], ["In", 0.2339, 0.7125, 0.4637], ["Ga", 0.5272, 0.0217, 0.4575], ["In", 0.7576, 0.2094, 0.4544], ["Ga", 0.5363, 0.4844, 0.4597], ["In", 0.7399, 0.7342, 0.4537], ["As", 0.1011, 0.3807, 0.4166], ["As", 0.3856, 0.1405, 0.4183], ["As", 0.1339, 0.862, 0.4132], ["As", 0.3958, 0.6125, 0.4192], ["As", 0.6382, 0.3626, 0.4115], ["As", 0.9041, 0.1135, 0.4076], ["As", 0.6116, 0.873, 0.411], ["As", 0.899, 0.6278, 0.4156], ["Ga", 0.0044, 0.2557, 0.3666], ["In", 0.2591, 0.0068, 0.3699], ["Ga", 0.002, 0.7534, 0.3676], ["In", 0.2487, 0.4957, 0.3709], ["Ga", 0.5016, 0.2534, 0.3685], ["In", 0.7508, 0.9962, 0.3668], ["Ga", 0.4953, 0.7466, 0.3681], ["In", 0.76, 0.5072, 0.3686], ["As", 0.1151, 0.125, 0.3219], ["As", 0.385, 0.375, 0.3219], ["As", 0.1151, 0.625, 0.3219], ["As", 0.385, 0.875, 0.3219], ["As", 0.6151, 0.125, 0.3219], ["As", 0.885, 0.375, 0.3219], ["As", 0.6151, 0.625, 0.3219], ["As", 0.885, 0.875, 0.3219], ["Ga", 0.0, 0.0, 0.2759], ["In", 0.25, 0.25, 0.2759], ["Ga", 0.0, 0.5, 0.2759], ["In", 0.25, 0.75, 0.2759], ["Ga", 0.5, 0.0, 0.2759], ["In", 0.75, 0.25, 0.2759], ["Ga", 0.5, 0.5, 0.2759], ["In", 0.75, 0.75, 0.2759], ["As", 0.1151, 0.375, 0.23], ["As", 0.385, 0.125, 0.23], ["As", 0.1151, 0.875, 0.23], ["As", 0.385, 0.625, 0.23], ["As", 0.6151, 0.375, 0.23], ["As", 0.885, 0.125, 0.23], ["As", 0.6151, 0.875, 0.23], ["As", 0.885, 0.625, 0.23], ["Ga", 0.0, 0.25, 0.184], ["In", 0.25, 0.0, 0.184], ["Ga", 0.0, 0.75, 0.184], ["In", 0.25, 0.5, 0.184], ["Ga", 0.5, 0.25, 0.184], ["In", 0.75, 0.0, 0.184], ["Ga", 0.5, 0.75, 0.184], ["In", 0.75, 0.5, 0.184], ["As", 0.1151, 0.125, 0.138], ["As", 0.385, 0.375, 0.138], ["As", 0.1151, 0.625, 0.138], ["As", 0.385, 0.875, 0.138], ["As", 0.6151, 0.125, 0.138], ["As", 0.885, 0.375, 0.138], ["As", 0.6151, 0.625, 0.138], ["As", 0.885, 0.875, 0.138], ["Ga", 0.9974, 0.0033, 0.0924], ["In", 0.2402, 0.2593, 0.0926], ["Ga", 0.999, 0.4967, 0.093], ["In", 0.2465, 0.7571, 0.0905], ["Ga", 0.5022, 0.0016, 0.0918], ["In", 0.7413, 0.2522, 0.0901], ["Ga", 0.498, 0.5034, 0.0912], ["In", 0.7454, 0.7534, 0.0941], ["As", 0.1036, 0.3736, 0.0428], ["As", 0.3809, 0.1353, 0.0506], ["As", 0.1121, 0.887, 0.0441], ["As", 0.3912, 0.6402, 0.0425], ["As", 0.5934, 0.3716, 0.0418], ["As", 0.8624, 0.103, 0.0461], ["As", 0.6269, 0.8831, 0.0458], ["As", 0.8794, 0.6226, 0.0521], ["Ga", 0.9529, 0.2442, 0.0051], ["In", 0.2566, 0.0144, 0.0014], ["Ga", 0.9943, 0.7441, 0.008], ["In", 0.2472, 0.5158, 0.0038], ["Ga", 0.4466, 0.2668, 0.9963], ["In", 0.7706, 0.9624, 0.9866], ["Ga", 0.4875, 0.7925, 0.0008], ["In", 0.7471, 0.4956, 0.0081], ["Al", 0.7245, 0.5316, 0.5257], ["O", 0.6124, 0.4967, 0.6563], ["Al", 0.4285, 0.8542, 0.6347], ["La", 0.4867, 0.3843, 0.7053], ["O", 0.2476, 0.4219, 0.8183], ["Al", 0.9564, 0.0776, 0.9158], ["La", 0.9824, 0.0968, 0.5461], ["O", 0.444, 0.2432, 0.7766], ["La", 0.6475, 0.6609, 0.7073], ["Al", 0.0348, 0.2635, 0.6135], ["O", 0.4639, 0.1843, 0.9482], ["Al", 0.8796, 0.3604, 0.5316], ["Al", 0.5032, 0.9714, 0.9485], ["O", 0.4564, 0.9351, 0.4959], ["Al", 0.8665, 0.5, 0.7427], ["O", 0.3315, 0.0865, 0.7256], ["O", 0.8839, 0.3223, 0.8197], ["O", 0.2457, 0.0849, 0.9397], ["O", 0.3199, 0.2271, 0.6492], ["O", 0.9196, 0.7419, 0.5494], ["Al", 0.5463, 0.0566, 0.69], ["O", 0.6289, 0.0436, 0.9583], ["O", 0.256, 0.9362, 0.7845], ["O", 0.056, 0.9952, 0.7961], ["La", 0.1214, 0.7098, 0.5629], ["O", 0.1629, 0.2768, 0.5822], ["Al", 0.788, 0.9437, 0.7009], ["O", 0.1716, 0.5157, 0.5794], ["Al", 0.9417, 0.2782, 0.8666], ["Al", 0.6595, 0.0137, 0.776], ["O", 0.4264, 0.5775, 0.5441], ["O", 0.1269, 0.9377, 0.5649], ["O", 0.913, 0.9606, 0.6707], ["O", 0.9482, 0.3755, 0.7392], ["La", 0.7878, 0.4309, 0.627], ["O", 0.8851, 0.8114, 0.9746], ["O", 0.2784, 0.7841, 0.5199], ["O", 0.6769, 0.223, 0.6072], ["O", 0.9183, 0.5716, 0.6128], ["O", 0.4802, 0.8101, 0.8543], ["La", 0.2954, 0.7051, 0.7057], ["Al", 0.5694, 0.7522, 0.8965], ["La", 0.2267, 0.4286, 0.6451], ["Al", 0.9464, 0.2825, 0.6974], ["O", 0.9704, 0.6022, 0.7598], ["O", 0.9958, 0.1508, 0.716], ["La", 0.9058, 0.814, 0.9024], ["O", 0.3011, 0.2805, 0.8876], ["La", 0.6523, 0.2027, 0.91], ["Al", 0.1215, 0.8623, 0.7769], ["O", 0.7766, 0.8025, 0.7152], ["Al", 0.7331, 0.7745, 0.8245], ["Al", 0.1921, 0.7299, 0.8622], ["Al", 0.3967, 0.9708, 0.7603], ["O", 0.2942, 0.626, 0.8561], ["Al", 0.61, 0.527, 0.8018], ["O", 0.2084, 0.1995, 0.7952], ["O", 0.8353, 0.0019, 0.9278], ["O", 0.3757, 0.5323, 0.6681], ["O", 0.4013, 0.9214, 0.9862], ["La", 0.587, 0.2327, 0.5462], ["O", 0.9279, 0.131, 0.8653], ["O", 0.5598, 0.5154, 0.7486], ["O", 0.5704, 0.2033, 0.6859], ["O", 0.7244, 0.8217, 0.5089], ["O", 0.4852, 0.7468, 0.6682], ["O", 0.5457, 0.8211, 0.9448], ["Al", 0.8368, 0.6764, 0.5894], ["Al", 0.3132, 0.2197, 0.7526], ["Al", 0.1024, 0.5882, 0.9343], ["O", 0.3947, 0.1647, 0.5491], ["Al", 0.15, 0.4003, 0.5463], ["La", 0.2926, 0.9949, 0.5318], ["O", 0.8549, 0.358, 0.988], ["O", 0.1048, 0.7502, 0.8161], ["O", 0.6266, 0.1198, 0.4829], ["O", 0.0309, 0.3864, 0.5141], ["O", 0.9373, 0.9514, 0.4951], ["Al", 0.8278, 0.4599, 0.8287], ["O", 0.4343, 0.0047, 0.9014], ["O", 0.0192, 0.4645, 0.935], ["O", 0.1659, 0.0088, 0.6702], ["O", 0.4366, 0.9908, 0.6612], ["Al", 0.3186, 0.2176, 0.5931], ["O", 0.7883, 0.0217, 0.7487], ["O", 0.2807, 0.8234, 0.6317], ["Al", 0.3356, 0.5443, 0.8125], ["O", 0.1004, 0.6482, 0.9847], ["O", 0.053, 0.9647, 0.9088], ["La", 0.1404, 0.4651, 0.7524], ["O", 0.1054, 0.6189, 0.4927], ["O", 0.7098, 0.7744, 0.8791], ["La", 0.4076, 0.468, 0.8989], ["Al", 0.6995, 0.1805, 0.6576], ["Al", 0.3887, 0.4341, 0.5364], ["O", 0.8777, 0.7767, 0.8215], ["O", 0.7277, 0.3956, 0.5486], ["O", 0.859, 0.4994, 0.5027], ["O", 0.4994, 0.3884, 0.5028], ["O", 0.2349, 0.5183, 0.9365], ["O", 0.7747, 0.5319, 0.942], ["Al", 0.9099, 0.8896, 0.62], ["O", 0.5531, 0.6092, 0.9089], ["Al", 0.9729, 0.6665, 0.81], ["O", 0.277, 0.3404, 0.724], ["Al", 0.5108, 0.1602, 0.8143], ["Al", 0.1894, 0.0544, 0.8089], ["O", 0.3857, 0.367, 0.5863], ["La", 0.908, 0.1372, 0.7859], ["O", 0.9275, 0.3109, 0.5814], ["Al", 0.8552, 0.8656, 0.5292], ["O", 0.6518, 0.8865, 0.8033], ["Al", 0.3861, 0.9327, 0.8565], ["O", 0.4954, 0.1985, 0.8665], ["O", 0.8217, 0.5537, 0.6954], ["O", 0.85, 0.2271, 0.5082], ["Al", 0.1744, 0.9299, 0.6195], ["Al", 0.3034, 0.081, 0.6643], ["O", 0.474, 0.5052, 0.8274], ["Al", 0.5275, 0.7963, 0.8013], ["O", 0.1335, 0.1001, 0.4869], ["O", 0.695, 0.4897, 0.8526], ["O", 0.278, 0.0533, 0.606], ["O", 0.2908, 0.5933, 0.7644], ["O", 0.2506, 0.0666, 0.859], ["O", 0.6277, 0.6812, 0.8017], ["O", 0.761, 0.4952, 0.7806], ["O", 0.0398, 0.3376, 0.6599], ["O", 0.001, 0.1848, 0.9527], ["O", 0.8194, 0.776, 0.6293], ["O", 0.9349, 0.5542, 0.8426], ["Al", 0.1951, 0.9863, 0.901], ["O", 0.1421, 0.5731, 0.6902], ["O", 0.7075, 0.6166, 0.5706], ["Al", 0.6621, 0.5067, 0.9059], ["O", 0.811, 0.2655, 0.6764], ["O", 0.6572, 0.1323, 0.8082], ["O", 0.0111, 0.1206, 0.6234], ["O", 0.8387, 0.3287, 0.9013], ["O", 0.5882, 0.3855, 0.9224], ["O", 0.4342, 0.8198, 0.7608], ["O", 0.6886, 0.028, 0.6711], ["O", 0.0835, 0.699, 0.899], ["O", 0.865, 0.9576, 0.5739], ["O", 0.6382, 0.5917, 0.4846], ["Al", 0.3813, 0.1533, 0.9023], ["Al", 0.8801, 0.4239, 0.9391], ["La", 0.4924, 0.5954, 0.6136], ["O", 0.4873, 0.813, 0.587], ["La", 0.1627, 0.3076, 0.9403], ["La", 0.5087, 0.7597, 0.522], ["O", 0.0489, 0.8305, 0.6266], ["O", 0.0883, 0.2967, 0.8696], ["O", 0.2636, 0.3801, 0.5108], ["O", 0.4392, 0.0186, 0.8131], ["Al", 0.0269, 0.0596, 0.674], ["O", 0.5428, 0.0086, 0.7413], ["Al", 0.2156, 0.2939, 0.8412], ["O", 0.1111, 0.8002, 0.7287], ["O", 0.2585, 0.8608, 0.8782], ["O", 0.3369, 0.3652, 0.9791], ["La", 0.9717, 0.6992, 0.6852]]}, "definitions": "The barrier for holes is the channel's valence edge less the insulator's, and that for electrons is the insulator's conduction edge less the channel's. By our own rule, the glass's valence edge passes over one filled level for every 20 anions, which in oxides usually puts it 0.2 to 0.7 eV under the highest, and with nitrogen can put it further. Its conduction edge passes over up to as many empty levels that are spread over fewer than ten atoms.", "run_times": ["r²SCAN and HSE06 on the channel's crystal in our DFT code (8 atoms): 279 s on 16 vCPUs (AMD EPYC).", "melt, quench and vibrations of the glass with PET-MAD, 6 runs (110 atoms): 1,191 to 2,491 s each on 4 vCPUs (AMD EPYC, Intel Xeon).", "r²SCAN relaxation of the glass in our DFT code, 6 runs (110 atoms): 117 to 290 s each on 16 vCPUs (AMD EPYC).", "levels of the glass in our DFT code, once with HSE06 and twice with dielectric-dependent PBE0, 6 runs (110 atoms): 220 to 383 s each on 16 vCPUs (AMD EPYC, Intel Xeon).", "melt and quench of the insulator on the channel with PET-MAD, 10 runs (250 atoms): 653 to 1,737 s each on 16 vCPUs (AMD EPYC, Intel Xeon).", "r²SCAN relaxation of the stack in our DFT code, 10 runs (250 atoms): 226 to 835 s each on 16 vCPUs (AMD EPYC, Intel Xeon)."]}